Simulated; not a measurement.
{"formula": "MnSb2F8", "space_group": "C2/m", "property": "refractive index and optical absorption", "method": {"name": "r²SCAN+U+rVV10 by independent particles, moved to HSE06's gap, without excitons, local fields, phonons or spin–orbit coupling", "program": "dft", "known_error": "We have no test on magnets, and in our tests on 54 other crystals with direct gaps over 1.2 eV, it missed the refractive index measured below the gap by 3% on average."}, "notes": ["In a magnet one shift for all transitions is crude, and those within an ion's own shell, which colour many such crystals, are missing. Local fields would lower the index and the absorption most for light polarised perpendicular to its layers. In our tests on four layered semiconductors, that index less the one within the layers was 0.2 to 0.6 too high, so a large birefringence may be half the real one, and a small one many times too small or of the wrong sign. If p, d or f levels of Sb form a band edge, spin–orbit coupling mixes them, which can brighten a weak or forbidden transition, though not one that parity forbids, and can shrink the spread between polarisations.", "The onsets share the error of HSE06's gap. We have no test on such salts of divalent manganese, and in our tests on ten ionic halides without moments, to which it gave 4 to 6 eV, HSE06 was 1.1 to 2.6 eV narrower than the measured band gap.", "The remaining notes are on the crystal's structure and ground state.", "In our tests on five chlorides and bromides, the gap in r²SCAN with a U was up to 1.5 eV too narrow. We have tested no fluoride, whose gap may be several eV too narrow.", "r²SCAN+U+rVV10 can choose the wrong magnetic order, or give one to a crystal that really has none."], "values": {"refractive_index_at_long_wavelengths": 1.68, "electronic_permittivity": 2.81, "refractive_index_at_589_nm": 1.7, "refractive_index_at_589_nm_by_polarisation": {"at 6° from c": 1.65, "at 3° from b": 1.73, "nearly perpendicular to the bc plane": 1.73}, "birefringence_at_long_wavelengths": 0.069, "birefringence_at_589_nm": 0.075, "abbe_number": 36, "onset_of_direct_absorption_at_1_per_μm_eV": 5.37, "onset_above_band_gap_eV": 0.2, "onset_of_direct_absorption_at_10_per_μm_eV": 5.56, "direct_absorption_at_589_nm_per_μm": 0, "efficiency_of_an_ideal_solar_cell_0.5_μm_thick_by_direct_absorption_percent": 0.0}, "structure": {"cell": {"a": 9.373, "b": 7.026, "c": 5.111, "beta": 107.07}, "sites": [["Mn", "2a", 0, 0, 0], ["Sb", "4i", 0.3379, 0, 0.6839], ["F", "4i", 0.133, 0, 0.7199], ["F", "4i", 0.3907, 0, 0.0896], ["F", "8j", 0.1479, 0.2032, 0.2343]], "relaxed_in": "r²SCAN+U+rVV10 (U = 1.7 eV on Mn)", "starting_structure": "a calculated one from the Alexandria database"}, "ground_state": {"method": "r²SCAN+U+rVV10", "program": "dft", "energy_above_hull_meV_per_atom": 12, "magnetic_order": "antiferromagnetic"}, "notes_on_the_results": {"notes": ["Every transition is moved up by 0.97 eV, which makes the least direct gap 5.23 eV, as in HSE06. The band gap in HSE06 is 5.16 eV, and without phonons nothing is absorbed between the two.", "The transition across r²SCAN+U+rVV10's least direct gap is forbidden or nearly so: its Kane energy 2|p|²/m is under 0.01 eV. The first transition at that point whose mean Kane energy is 1 eV or more lies 1.29 eV higher.", "Some polarisation reaches 1 per μm at 5.34 eV, and at 5.51 eV all of them do, a spread of 0.17 eV. The first polarisation lies at 41° from a and the last at 37° from c, 86° apart.", "Up to 12 eV, the mean ε₂, smoothed by 0.1 eV, has 5 peaks, of which the lowest in energy and the most prominent are 1.0 at 5.7 eV, 3.6 at 7.4 eV, 2.8 at 8.6 eV and 2.1 at 11.7 eV."]}, "run_times": {"this_property": ["HSE06 single point with band energies (22 atoms, 18 k-points, bands at 8 k-points, spin-polarised): 38 s on 16 vCPUs (AMD EPYC).", "r²SCAN+U+rVV10 single point with independent-particle optics (22 atoms, 120 k-points, 179 bands, k·p interpolation between the k-points, spin-polarised): 1.8 min on 16 vCPUs (AMD EPYC).", "r²SCAN+U+rVV10 single point with independent-particle optics (22 atoms, 120 k-points, 1 k-point for the optics, 49 empty bands, spin-polarised): 48 s on 16 vCPUs (AMD EPYC).", "Together these used 51 vCPU-minutes."]}}